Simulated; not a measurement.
{"formula": "SnGeF6", "space_group": "C2/m", "property": "elastic stiffness", "method": {"name": "r²SCAN, from the stresses under strains of about 1% with the atoms relaxed, at 0 K", "program": "dft", "known_error": "In our tests of r²SCAN on semiconductors and insulators without moments, the bulk modulus was typically 6% from the measured one (167 crystals), and the shear modulus 4%, mostly too high (57)."}, "notes": ["The constants are the independent ones, in Voigt's notation, with x along a and y in the plane of a and b.", "The first three moduli are a polycrystal's, as Hill's means of Reuss's and Voigt's bounds, and they give the sound speeds and the Debye temperature. The hydrostatic bulk modulus is a single crystal's, in the limit of zero pressure. The minimum conductivity is Cahill's estimate of what vibrations alone would carry in the same solid fully disordered, at high temperature, and isn't the crystal's.", "An elastically stable crystal can still have unstable vibrations.", "The values leave out spin–orbit coupling.", "The remaining notes are on the crystal's structure and ground state.", "The gap of a halide in r²SCAN is typically 25 to 35% too narrow, by our tests."], "caution": "Some of these results are doubtful; see the notes after them.", "values": {"bulk_modulus_GPa": 28.3, "shear_modulus_GPa": 12.5, "young_modulus_GPa": 32.7, "poisson_ratio": 0.31, "elastically_stable": true, "elastic_constants_GPa": {"C11": 27.5, "C12": 45.4, "C13": 28.0, "C22": 107, "C23": 51.2, "C33": 84.6, "C44": 21.5, "C55": 30.5, "C66": 26.5, "C15": 11.8, "C25": -4.6, "C35": 19.4, "C46": -12.7}, "density_g_per_cm3": 4.8, "hydrostatic_bulk_modulus_GPa": 4.6, "bulk_modulus_bounds_GPa": [4.6, 52.0], "shear_modulus_bounds_GPa": [3.0, 22.0], "universal_anisotropy_index": 42, "bulk_over_shear_modulus": 2.26, "young_moduli_along_x_y_z_GPa": [1.7, 6.7, 38.6], "linear_compressibilities_along_x_y_z_per_TPa": [342, -161, 37.8], "longitudinal_sound_speed_km_per_s": 3.06, "transverse_sound_speed_km_per_s": 1.61, "mean_sound_speed_km_per_s": 1.8, "debye_temperature_K": 227, "minimum_lattice_thermal_conductivity_W_per_m_K": 0.63}, "structure": {"cell": {"a": 6.74, "b": 6.614, "c": 5.008, "beta": 109.04}, "sites": [["Sn", "2a", 0, 0, 0], ["Ge", "2d", 0, 0.5, 0.5], ["F", "4i", 0.2358, 0, 0.5089], ["F", "8j", 0.0808, 0.3108, 0.7749]], "relaxed_in": "r²SCAN", "starting_structure": "a calculated one from the Open Quantum Materials Database"}, "ground_state": {"method": "r²SCAN", "program": "dft", "energy_above_hull_meV_per_atom": 38, "magnetic_order": "none"}, "notes_on_the_results": {"notes": ["The crystal is so anisotropic that its polycrystal's moduli are only a rough guide. The stiffness against a strain in the proportions ε₁ = 1, ε₂ = ε₅ = −0.5, ε₃ = 0.1 is so near zero that a small error could make the crystal unstable.", "With so soft a strain, the shear modulus, and all that follows from that, is rough.", "The remaining notes are on the crystal's structure and ground state.", "The crystal lies 38 meV per atom above another structure of this formula, one from Alexandria in space group C2/c."]}, "run_times": {"this_property": ["r²SCAN relaxation in a fixed cell for the elastic constants, 9 runs (8 atoms, 192 k-points): from 6 s (1 step) to 12 s (6 steps) on 16 vCPUs, summing to 79 s."]}}